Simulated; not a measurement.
{"material": "amorphous B₀.₇Sc₀.₃O₀.₉₁N₀.₃₉ on GaN", "family": "amorphous insulators on GaN and silicon carbide", "design": {"channel": "GaN", "host": "B", "guest": "Sc", "share": 0.3, "nitrogen": 0.3}, "what": "one cell of amorphous B₀.₇Sc₀.₃O₀.₉₁N₀.₃₉", "formula": "Sc17B39N22O51", "method": "Quenched from the melt with the learned potential PET-MAD, which also gave the vibrations, and relaxed with its cell in r²SCAN (our DFT code). The gap with vibrations is from one snapshot, so its difference from the gap at rest is noisy. A gap is at Γ. It passes over one filled level for every 20 anions, and up to as many empty ones that are spread over fewer than ten atoms. The optical permittivity is from r²SCAN in VASP.", "check_against_measurements": {"summary": "Barriers for holes were compared with 18 photoemission values from three groups, mostly of simple oxides on GaN. A change of insulator within one group's values was 0.63 eV off, against 1.03 eV for predicting no change, but among the metal oxides alone it was hardly better than predicting no change. Barriers for electrons failed the same check (1.6 eV off, no better than no change), and oxynitrides, the interface's own dipole and the other properties are unchecked.", "properties": {"barrier for holes": {"bar": "missed, with an error in a change of 0.63 eV, where 0.5 was allowed and predicting no change gives 1.03", "least_change_taken_as_resolved": "0.65 eV"}}, "failed": {"barrier for electrons": "an error in a change of 1.63 eV, against a bar of 0.50 and 1.60 for predicting no change"}}, "known_limit": "Against 12 measured cases on GaN and SiC, ten of this method's conduction edges were within about 0.8 eV, as often high as low. MgO's was about 3 eV too low, and that of an oxide of Al and Ti 1.5 eV too high. So a change in the barrier for electrons between insulators was no better than predicting none.", "caveats": ["By our own rule, a cell is partly crystallised if its cations' strongest Bragg peak is over half a perfect crystal's. Glassy ones have 0.15 to 0.4 of it, and some lie between.", "The hybrid's gaps of these glasses can miss those of real films by about 2 eV either way. Silica's is 9.9 eV against a measured 8.9 (Afanas'ev and Stesmans, 2000), and MgO's barriers on GaN are 2.3 eV for holes and 0.1 for electrons, against a measured 1.2 and 2.8 (Supardan and colleagues, 2019)."], "quench_ps": 14.7, "partly_crystallised": false, "density_g_cm3": 2.366, "optical_permittivity_zz": 3.141, "gap_ev": {"r2scan": 3.651, "hse06": 4.733, "dielectric_dependent_pbe0": 6.133, "dielectric_dependent_pbe0_with_vibrations": 5.972}, "cations": {"B": {"anions_around": 2.923, "median_bond_angstrom": 1.401}, "Sc": {"anions_around": 6.059, "median_bond_angstrom": 2.175}}, "largest_force_left_ev_angstrom": 0.045, "structure_from_learned_potential": {"lattice_angstrom": [[11.829, 0.0, 0.0], [0.0, 11.829, 0.0], [0.0, 0.0, 11.829]], "sites_fractional": [["O", 0.2929, 0.5239, 0.6699], ["O", 0.1383, 0.4184, 0.0057], ["N", 0.0522, 0.8122, 0.1883], ["B", 0.9114, 0.3779, 0.2663], ["N", 0.7618, 0.0655, 0.5859], ["B", 0.7688, 0.9864, 0.4968], ["N", 0.9378, 0.3482, 0.7916], ["N", 0.7565, 0.4365, 0.5403], ["Sc", 0.5541, 0.8933, 0.1356], ["O", 0.4818, 0.6419, 0.3393], ["O", 0.0378, 0.8816, 0.705], ["N", 0.1023, 0.0111, 0.2517], ["O", 0.6736, 0.575, 0.6528], ["N", 0.03, 0.3448, 0.3066], ["Sc", 0.8633, 0.5608, 0.4158], ["O", 0.9422, 0.6507, 0.2864], ["O", 0.1932, 0.0532, 0.0683], ["B", 0.1027, 0.0743, 0.1495], ["O", 0.1075, 0.8824, 0.0016], ["Sc", 0.5815, 0.6035, 0.4891], ["B", 0.7062, 0.7757, 0.4966], ["B", 0.4348, 0.6034, 0.0951], ["O", 0.4931, 0.0474, 0.1097], ["Sc", 0.4346, 0.8841, 0.8358], ["B", 0.4967, 0.7069, 0.9313], ["B", 0.8133, 0.3577, 0.4647], ["Sc", 0.0506, 0.3375, 0.1242], ["Sc", 0.4848, 0.1684, 0.2418], ["B", 0.8042, 0.1823, 0.5875], ["O", 0.4425, 0.1211, 0.6917], ["N", 0.1106, 0.4673, 0.7168], ["B", 0.9266, 0.6917, 0.6402], ["B", 0.8387, 0.2851, 0.7944], ["B", 0.9352, 0.8517, 0.7534], ["O", 0.6137, 0.071, 0.2972], ["B", 0.2215, 0.4768, 0.7535], ["O", 0.076, 0.1202, 0.4647], ["Sc", 0.193, 0.0177, 0.4312], ["Sc", 0.6346, 0.3864, 0.6746], ["B", 0.7719, 0.5348, 0.6058], ["O", 0.63, 0.3129, 0.2155], ["N", 0.8353, 0.2393, 0.4821], ["O", 0.5863, 0.3331, 0.9868], ["B", 0.6571, 0.3205, 0.8895], ["N", 0.8242, 0.4005, 0.3498], ["B", 0.0219, 0.4068, 0.7573], ["Sc", 0.6761, 0.7374, 0.7398], ["N", 0.8631, 0.7652, 0.7108], ["Sc", 0.3329, 0.7206, 0.2931], ["B", 0.0857, 0.814, 0.623], ["B", 0.5208, 0.5558, 0.2742], ["O", 0.3625, 0.2133, 0.863], ["O", 0.6331, 0.9179, 0.7874], ["N", 0.1911, 0.8453, 0.3484], ["Sc", 0.6448, 0.1215, 0.7088], ["B", 0.9924, 0.7284, 0.2385], ["B", 0.2769, 0.9254, 0.6201], ["O", 0.2756, 0.4491, 0.855], ["B", 0.3802, 0.1153, 0.5887], ["B", 0.0805, 0.4167, 0.3931], ["N", 0.895, 0.3831, 0.1484], ["O", 0.5814, 0.4763, 0.3364], ["O", 0.7097, 0.6415, 0.8643], ["O", 0.8419, 0.1575, 0.2262], ["O", 0.3291, 0.8853, 0.7131], ["B", 0.7787, 0.1513, 0.9434], ["N", 0.04, 0.7051, 0.5972], ["O", 0.9156, 0.8301, 0.0381], ["O", 0.464, 0.6061, 0.98], ["Sc", 0.4513, 0.3653, 0.8835], ["B", 0.6972, 0.9571, 0.8732], ["B", 0.2401, 0.4262, 0.9655], ["Sc", 0.7254, 0.201, 0.3446], ["O", 0.2452, 0.6832, 0.4552], ["N", 0.4286, 0.8617, 0.2557], ["O", 0.4665, 0.4359, 0.7288], ["O", 0.5872, 0.2675, 0.8028], ["B", 0.1997, 0.9515, 0.0056], ["O", 0.4548, 0.5247, 0.5536], ["O", 0.7428, 0.8909, 0.9588], ["B", 0.5859, 0.3606, 0.313], ["O", 0.6796, 0.4408, 0.8398], ["B", 0.2034, 0.7912, 0.4569], ["O", 0.8397, 0.1103, 0.0315], ["O", 0.6938, 0.8973, 0.2339], ["B", 0.5108, 0.2453, 0.496], ["O", 0.2992, 0.9383, 0.9532], ["O", 0.0167, 0.4913, 0.4577], ["O", 0.7173, 0.0739, 0.8751], ["Sc", 0.7358, 0.3751, 0.082], ["N", 0.1997, 0.4301, 0.419], ["B", 0.1184, 0.892, 0.2647], ["O", 0.5004, 0.7236, 0.8167], ["N", 0.3058, 0.0286, 0.5645], ["B", 0.3878, 0.9603, 0.2851], ["N", 0.0221, 0.1613, 0.1274], ["O", 0.7329, 0.5215, 0.0184], ["B", 0.4229, 0.1331, 0.8054], ["Sc", 0.1469, 0.563, 0.5512], ["O", 0.3396, 0.4017, 0.0281], ["N", 0.7826, 0.2354, 0.6983], ["O", 0.9106, 0.9115, 0.8526], ["O", 0.7784, 0.0224, 0.3818], ["N", 0.1833, 0.8605, 0.5593], ["O", 0.5065, 0.8045, 0.9962], ["O", 0.3765, 0.2314, 0.1188], ["O", 0.8741, 0.59, 0.5997], ["B", 0.407, 0.4967, 0.6516], ["B", 0.343, 0.3413, 0.1326], ["O", 0.3441, 0.6528, 0.1413], ["B", 0.0245, 0.8433, 0.0706], ["B", 0.6958, 0.9872, 0.2997], ["O", 0.4712, 0.0519, 0.8722], ["B", 0.8582, 0.876, 0.948], ["O", 0.7695, 0.8708, 0.5022], ["N", 0.3187, 0.3866, 0.2368], ["N", 0.5462, 0.2742, 0.3842], ["Sc", 0.37, 0.0957, 0.0089], ["O", 0.5854, 0.2481, 0.5826], ["O", 0.6098, 0.7623, 0.5606], ["Sc", 0.9921, 0.1657, 0.3396], ["N", 0.7742, 0.2692, 0.9115], ["B", 0.2648, 0.4061, 0.3306], ["B", 0.7092, 0.538, 0.9091], ["O", 0.4054, 0.197, 0.5091], ["O", 0.7366, 0.6815, 0.4325], ["B", 0.9, 0.1458, 0.1269], ["O", 0.3536, 0.0595, 0.3127], ["O", 0.5119, 0.5434, 0.161]]}, "structure_after_r2scan": {"lattice_angstrom": [[11.719, -0.022, 0.096], [-0.022, 11.704, -0.442], [0.096, -0.442, 11.836]], "sites_fractional": [["O", 0.2956, 0.5345, 0.6802], ["O", 0.1363, 0.4236, 0.0123], ["N", 0.0404, 0.8087, 0.195], ["B", 0.9133, 0.3633, 0.2665], ["N", 0.7791, 0.0581, 0.5935], ["B", 0.7644, 0.981, 0.4983], ["N", 0.9417, 0.3546, 0.8002], ["N", 0.7651, 0.4263, 0.5467], ["Sc", 0.5599, 0.8997, 0.1243], ["O", 0.4798, 0.6462, 0.3412], ["O", 0.0372, 0.8882, 0.7202], ["N", 0.0929, 0.014, 0.2525], ["O", 0.6694, 0.575, 0.6504], ["N", 0.0367, 0.3415, 0.298], ["Sc", 0.8681, 0.5502, 0.4185], ["O", 0.9479, 0.6379, 0.2894], ["O", 0.192, 0.0404, 0.0717], ["B", 0.0953, 0.0681, 0.1487], ["O", 0.0999, 0.8656, 0.0095], ["Sc", 0.5739, 0.6126, 0.4909], ["B", 0.7165, 0.7728, 0.4936], ["B", 0.4471, 0.5975, 0.0916], ["O", 0.4781, 0.0458, 0.0909], ["Sc", 0.4265, 0.8702, 0.8321], ["B", 0.4977, 0.6957, 0.9254], ["B", 0.8236, 0.3451, 0.4699], ["Sc", 0.0475, 0.3252, 0.1135], ["Sc", 0.486, 0.1744, 0.2203], ["B", 0.8154, 0.177, 0.5901], ["O", 0.4522, 0.1248, 0.6878], ["N", 0.1111, 0.4764, 0.7205], ["B", 0.9257, 0.6948, 0.6443], ["B", 0.8415, 0.2911, 0.7985], ["B", 0.9332, 0.8586, 0.767], ["O", 0.6202, 0.0694, 0.2497], ["B", 0.2217, 0.4874, 0.7598], ["O", 0.0959, 0.1423, 0.4694], ["Sc", 0.2083, 0.0332, 0.4279], ["Sc", 0.6403, 0.3838, 0.6747], ["B", 0.7713, 0.5331, 0.6055], ["O", 0.6252, 0.3093, 0.21], ["N", 0.8468, 0.2261, 0.4822], ["O", 0.5823, 0.3471, 0.9867], ["B", 0.6564, 0.3294, 0.889], ["N", 0.8263, 0.3812, 0.3543], ["B", 0.0235, 0.4145, 0.762], ["Sc", 0.6789, 0.7356, 0.7458], ["N", 0.861, 0.7709, 0.7184], ["Sc", 0.3344, 0.7263, 0.2876], ["B", 0.0849, 0.8198, 0.6306], ["B", 0.5237, 0.5576, 0.2737], ["O", 0.3621, 0.2163, 0.8612], ["O", 0.6304, 0.9098, 0.7968], ["N", 0.1874, 0.8552, 0.3492], ["Sc", 0.6495, 0.123, 0.7054], ["B", 0.9887, 0.7205, 0.2431], ["B", 0.2813, 0.9219, 0.6145], ["O", 0.2735, 0.4588, 0.8605], ["B", 0.3922, 0.11, 0.5855], ["B", 0.0885, 0.4146, 0.3884], ["N", 0.8886, 0.3614, 0.1504], ["O", 0.5812, 0.479, 0.3363], ["O", 0.7108, 0.6504, 0.8741], ["O", 0.8528, 0.1331, 0.239], ["O", 0.3353, 0.8771, 0.7008], ["B", 0.772, 0.1617, 0.9464], ["N", 0.04, 0.7077, 0.6018], ["O", 0.9002, 0.8439, 0.0532], ["O", 0.4758, 0.5933, 0.9749], ["Sc", 0.4499, 0.3755, 0.8806], ["B", 0.69, 0.9634, 0.8805], ["B", 0.2387, 0.4329, 0.9698], ["Sc", 0.7254, 0.198, 0.3404], ["O", 0.2366, 0.6872, 0.4431], ["N", 0.4273, 0.8666, 0.243], ["O", 0.4662, 0.433, 0.7224], ["O", 0.5872, 0.2714, 0.801], ["B", 0.1932, 0.9353, 0.0054], ["O", 0.452, 0.5281, 0.5553], ["O", 0.7303, 0.9096, 0.9742], ["B", 0.5839, 0.3598, 0.3125], ["O", 0.6802, 0.4475, 0.8419], ["B", 0.1947, 0.7968, 0.4529], ["O", 0.8177, 0.1269, 0.0419], ["O", 0.6798, 0.8767, 0.2434], ["B", 0.5176, 0.2399, 0.4917], ["O", 0.289, 0.9203, 0.943], ["O", 0.0226, 0.4899, 0.4582], ["O", 0.7119, 0.0802, 0.8749], ["Sc", 0.7311, 0.3865, 0.0833], ["N", 0.2071, 0.4274, 0.4174], ["B", 0.1108, 0.8954, 0.2688], ["O", 0.4955, 0.7065, 0.8108], ["N", 0.3196, 0.0192, 0.5591], ["B", 0.3861, 0.9678, 0.2733], ["N", 0.0167, 0.1475, 0.1099], ["O", 0.7506, 0.5297, 0.0189], ["B", 0.4208, 0.1313, 0.8005], ["Sc", 0.1524, 0.5672, 0.5537], ["O", 0.3388, 0.4081, 0.0294], ["N", 0.7864, 0.2409, 0.6988], ["O", 0.9035, 0.9186, 0.8701], ["O", 0.722, 0.0254, 0.3993], ["N", 0.1776, 0.8645, 0.5622], ["O", 0.5035, 0.7975, 0.9916], ["O", 0.3638, 0.2343, 0.1115], ["O", 0.8729, 0.5919, 0.5994], ["B", 0.4081, 0.5, 0.6542], ["B", 0.3467, 0.3494, 0.1303], ["O", 0.3522, 0.6456, 0.1373], ["B", 0.0121, 0.8412, 0.0806], ["B", 0.6766, 0.9794, 0.296], ["O", 0.4566, 0.0438, 0.8605], ["B", 0.8471, 0.8884, 0.964], ["O", 0.7853, 0.8654, 0.486], ["N", 0.3447, 0.4019, 0.2394], ["N", 0.548, 0.2746, 0.3822], ["Sc", 0.3539, 0.0931, 0.9981], ["O", 0.5984, 0.2388, 0.5728], ["O", 0.6215, 0.7715, 0.5642], ["Sc", 0.9967, 0.1688, 0.3537], ["N", 0.7728, 0.2781, 0.9135], ["B", 0.2809, 0.4109, 0.3312], ["B", 0.7162, 0.5464, 0.9139], ["O", 0.4126, 0.1898, 0.5072], ["O", 0.7381, 0.6691, 0.4325], ["B", 0.895, 0.1419, 0.131], ["O", 0.3528, 0.0707, 0.3029], ["O", 0.5272, 0.5466, 0.1585]]}, "run_times": ["r²SCAN and HSE06 on the channel's crystal in our DFT code (4 atoms): 11 s on 16 vCPUs (Intel Xeon).", "melt, quench and vibrations of the glass with PET-MAD, 6 runs (129 atoms): 2,625 to 3,085 s each on 4 vCPUs (AMD EPYC).", "r²SCAN relaxation of the glass in our DFT code, 6 runs (129 atoms): 164 to 560 s each on 16 vCPUs (AMD EPYC, Intel Xeon).", "levels of the glass in our DFT code, once with HSE06 and twice with dielectric-dependent PBE0, 6 runs (129 atoms): 253 to 499 s each on 16 vCPUs (AMD EPYC).", "melt and quench of the insulator on the channel with PET-MAD, 10 runs (314 atoms): 795 to 2,002 s each on 16 vCPUs (AMD EPYC, Intel Xeon).", "r²SCAN relaxation of the stack in our DFT code, 10 runs (404 atoms): 683 to 1,502 s each on 16 vCPUs (AMD EPYC, Intel Xeon)."]}